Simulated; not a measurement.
{"material": "amorphous Zr₇₅Al₁₃Si₁₂ oxide", "nominal_atomic_percent": {"Al": 4.43, "O": 65.93, "Si": 4.09, "Zr": 25.55}, "how_its_cells_were_made": "The learned potential PET-MAD-S 1.6 cooled 6 melts of about 99 atoms (starting temperature 3300 to 4100 K) at 73 to 91 K/ps, with its pressure corrected to DFT's, to 45% of their starting temperature, and then to 300 K in a few ps. VASP, in r²SCAN+rVV10 without spin, then relaxed each glass's atoms and volume at 0 K. Springs kept the hot anions from pairing. So fast a quench leaves more disorder than a real glass has, and the composition may really crystallise or unmix.", "cells": 6, "density": {"method": "The volume that VASP's r²SCAN+rVV10 gave after the learned potential's quench.", "known_error": "It was 4% from the measured density (root mean square) in 45 oxide glasses and dense films.", "g_per_cm3": 4.93}, "thermal_conductivity": {"method": "Calculated by the harmonic theory of Allen and Feldman, in r²SCAN+rVV10 without spin, by our plane-wave PAW DFT code. That relaxed each cell's atoms again at its volume, to 0.003 eV/Å, and found its force constants by perturbation theory, at 500 eV and Γ. They were interpolated to 4×4×4 wavevectors, with the long-ranged forces of the Born charges. A mode's diffusivity sums its couplings to the others by the heat flux, and we gave that sum's delta function a Gaussian's standard deviation of 1.2 to 1.3 meV, which is four spacings of the lower half of the modes. The modes have Bose–Einstein statistics, and the structure is frozen at every temperature. Anharmonicity, the long free paths of sound waves, any electrons' heat and a film's interfaces are left out.", "known_error": "It usually reads low, and it failed its check on films. For about 55 bulk oxide glasses at room temperature, it gave a median 0.8 of the measured value, and 0.65 to 1.1 for eight in ten. About a quarter of those were measured as diffusivities, which we multiplied by our own heat capacities. For 19 oxide and nitride films the median was 0.8 too, but that range was 0.5 to 1.6, and it predicted the changes between one laboratory's films no better than assuming none. In–Zn and In–Ga–Zn oxides read 0.45 to 0.75, and no oxide of Hf or Zr could be checked. Other temperatures are nearly unchecked, and the cold values can be much lower still, as Si₃N₄'s was at 100 K.", "numerical_tests": "In tests on three to fourteen oxide cells each, other k-points, a higher cutoff or HSE06 moved the value at 300 K by under 2%. Twice the atoms moved Al₂O₃'s by 2%, and SiO₂'s by −1 ± 8%. VASP's force constants, with our own sum, agreed within 3% in two cells.", "cautions": ["Some of these results are doubtful; see the notes after them."], "at_300_k_w_per_m_k": 0.992, "its_standard_error_over_the_cells": 0.02, "by_cell_at_300_k_w_per_m_k": {"1": 0.954, "2": 0.976, "3": 1.05, "4": 1.01, "5": 1.02, "6": 0.939}, "thermal_diffusivity_at_300_k_mm2_per_s": 0.404, "by_temperature_w_per_m_k": {"100 K": 0.466, "150 K": 0.669, "200 K": 0.815, "250 K": 0.919, "300 K": 0.992, "400 K": 1.08, "500 K": 1.13, "600 K": 1.16}, "notes_on_the_results": {"cautions": ["In cell 2, some interpolated modes away from Γ are imaginary, and are left out."]}}, "minimum_thermal_conductivity": {"method": "Cahill and Pohl's formula, for comparison, with the speeds of sound from Voigt's averages of VASP's r²SCAN+rVV10 elastic constants. For those a learned potential proposed how the ions follow a strain.", "known_error": "For about 75 oxides and nitrides, the value at 300 K was a median 1.0 times the measured one, and 0.7 to 1.6 for eight in ten. Such cells' Young's moduli average about a fifth under the measured ones, so the speeds are probably a tenth low.", "longitudinal_and_transverse_speeds_km_per_s": [6.2, 3.24], "at_300_k_w_per_m_k": 1.1, "at_high_temperature_w_per_m_k": 1.3}, "thermodynamics": {"method": "Our harmonic sums over the same r²SCAN+rVV10 modes of our DFT code, at constant volume.", "known_error": "They weren't checked against measurements. They leave out anharmonicity, expansion, the glass transition and the configurational entropy.", "heat_capacity_j_per_g_k": {"100 K": 0.183, "150 K": 0.293, "200 K": 0.382, "250 K": 0.448, "300 K": 0.498, "400 K": 0.563, "500 K": 0.601, "600 K": 0.625}, "vibrational_entropy_at_300_k_j_per_k_and_mole_of_atoms": 17.4, "zero_point_energy_mev_per_atom": 75.2}, "vibrations": {"method": "Our sums over the same harmonic r²SCAN+rVV10 modes and Allen–Feldman diffusivities of our DFT code, with the cells pooled. A participation ratio is 1 where all atoms share a mode's energy equally.", "known_error": "They weren't checked against measurements. In four cells of various glasses, VASP's wavenumbers agreed within about 5 cm⁻¹ (root mean square). So small a cell describes the lowest band poorly, and overstates a localised mode's participation ratio.", "columns": ["per cent of the modes", "their mean diffusivity in mm²/s", "per cent of the conductivity at 300 K", "their mean participation ratio at Γ", "per cent of the infrared intensity at Γ, by the Born charges of every cell"], "by_wavenumber_per_cm": {"0 to 100": [5.4, 0.81, 14.8, 0.27, 0.8], "100 to 200": [16.1, 0.514, 27.0, 0.34, 4.5], "200 to 300": [17.6, 0.404, 21.6, 0.44, 14.6], "300 to 400": [15.3, 0.336, 14.1, 0.45, 21.2], "400 to 500": [14.3, 0.299, 10.1, 0.38, 22.7], "500 to 600": [11.7, 0.285, 6.6, 0.35, 13.0], "600 to 700": [7.4, 0.287, 3.4, 0.28, 7.5], "700 to 800": [5.4, 0.239, 1.7, 0.19, 5.3], "800 to 900": [3.2, 0.126, 0.4, 0.07, 4.0], "900 to 1000": [2.4, 0.102, 0.2, 0.06, 3.5], "1000 to 1100": [1.0, 0.077, 0.0, 0.03, 2.4], "1100 to 1200": [0.2, 0.027, 0.0, 0.02, 0.4]}}, "dielectric_response": {"method": "Perturbation theory in r²SCAN+rVV10 by our DFT code, on a shifted 2×2×2 mesh, with the ions' part from the harmonic modes at Γ. One soft mode can dominate that part in a cell, so these are medians over every cell.", "known_error": "These weren't themselves checked against measurements. In 356 oxide cells both constants were a median 2% above those of a method in VASP, whose static constant erred by about 25% against measured oxides. That one was 1.6 to 1.8 times too high for five of nine films with much La or Zr, and only 0.4 to 0.6 of the four highest measured constants, those of Nb₂O₅, SrTa₂O₆, LaLuO₃ and a bismuth borate.", "electronic_dielectric_constant": 4.2, "static_dielectric_constant": 19.3, "mean_born_charges_e": {"Al": 3.03, "O": -2.38, "Si": 3.56, "Zr": 5.02}}, "run_times": ["r²SCAN+rVV10 relaxation, perturbation theory with a field and Allen–Feldman sums in our DFT code, 6 runs (97 to 102 atoms): 470 to 565 s each on 16 vCPUs (AMD EPYC)."]}